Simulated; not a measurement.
{"molecule": "Ni(dmamp)", "what": "How (1-dimethylamino-2-methyl-2-propoxo)nickel ionises, takes up an electron and breaks into ions, in the gas", "formula": "C6H14NNiO", "ligands": {"dmamp": "1-dimethylamino-2-methyl-2-propoxo"}, "about": "Each species is calculated as one molecule in vacuum, in its lowest form found. Molecules are chosen to fill series, and some have never been made.", "series": ["The ions of M(dmamp), in the gas", "The ions of NiX, in the gas", "Ions by the loss of dmamp from M(dmamp), in the gas", "Ions by the loss of X from NiX, in the gas"], "method": {"program": "PySCF 2.15.1, with density fitting. Our own code converges most of its orbitals, by direct minimisation, moves the atoms, and does some of its sums in a faster order.", "structures": "Relaxed in ωB97X-D3(BJ) and def2-TZVP (def2-SVP on C and H past 12 atoms), with core potentials beyond Kr, and with diffuse s and p functions for an anion. Differences of its forces gave the harmonic vibrations. Hirshfeld's charges and spins rest on spherical, spin-restricted Hartree–Fock atoms in their ground configurations, with fractional fillings.", "search": "A neutral's shapes, conformers and spins were searched with the learned potential OrbMol-v2, and then with DFT. Each ion was relaxed in its likely spins, first in def2-SVP, from the neutral's structure, from forms that the potential proposed and, with up to 8 atoms, from stretched and bent ones. It's the lowest form that any start reached, even if its bonds changed. Other isomers weren't searched for, and may lie lower.", "energies": "Differences of single points on those structures, with all electrons and scalar relativity (X2C), in x2c-TZVPPall with diffuse s, p and d functions (on H, x2c-TZVPall with a diffuse s). Each electronic state is the lowest found in ωB97X-D3(BJ), and the other methods start from it. Open shells are unrestricted, and so is a singlet where that was found to lower it. The main method is ωB97M-V, whose VV10 term is added after convergence, and B2GP-PLYP is a double hybrid. Each species has the spin that is lowest in ωB97M-V, unless all three other functionals put another lower. PBE0, and r²SCAN more so, tend to spread a hole or an extra electron too widely, which makes such ions too stable. An anion counts only if it holds its electron, in ωB97M-V and at its own structure, since the energy of one that doesn't depends on the basis.", "shared_terms": "Every method's value includes the same spin–orbit shift, from two-component X2C with Boettger's screening, in a split-valence basis, with 30% exact and 70% non-collinear Slater exchange, whose spin part is scaled where a transition metal's spin would otherwise change. In tests that scaling itself lowered a state by up to 0.14 eV (2% of an ionisation energy), and which states had it isn't recorded. The shift can also miss much of a degenerate level's lowering, which matters most in small radicals of heavy metals. Adiabatic values and thresholds are for 0 K, with the same unscaled zero-point energies. Vertical ones have none. An affinity is positive where the anion lies below the neutral.", "neutrals_whose_search_was_refined_in_PBE0-D3(BJ)_in_dft": ["Ni(dmamp)", "dmamp"]}, "checks_against_measurements": ["On 24 measured vertical ionisation energies of transition metals' compounds (d⁰ and d¹⁰ halides and oxides, metallocenes and two carbonyls), ωB97M-V is off by a mean of 0.22 eV (2.3%), which passes the limit of 5% that was set beforehand, as do its trends. It had no case like this one, so this counts as unchecked.", "On 23 measured adiabatic ionisation energies of transition metals' compounds (small oxides, carbonyls, Cp compounds and three monofluorides), ωB97M-V is off by a mean of 0.22 eV (2.9%), which passes the limit of 5% that was set beforehand, as do its trends. It had no case like this one, so this counts as unchecked.", "On 36 measured adiabatic electron affinities of transition metals' compounds (mostly oxides and carbonyls, with only two halides), ωB97M-V is off by a mean of 0.20 eV (9.8%), which passes the limit of 12% that was set beforehand, as do its trends. It had no case like this one, so this counts as unchecked.", "On 14 measured vertical detachment energies (two thirds of them of metal halides' closed-shell anions), ωB97M-V is off by a mean of 0.13 eV (2.7%), but that is too few to judge. It gave no value for 1 more. Its mean signed error is -2.0%, and its largest is 0.22 eV. Its differences between related molecules are 17% off, and 5 of the 5 that are clearly not zero have the right sign. The other methods' mean errors are PBE0-D3(BJ) 11.1% on 14, r²SCAN-D4 15.0% on 14, B2GP-PLYP-D3(BJ) 5.4% on 14, CCSD(T) 1.2% on 14.", "On 16 measured thresholds of dissociative ionisation (of halomethanes, three hydrides and three carbonyls), ωB97M-V is off by a mean of 0.25 eV (2.1%), which passes the limit of 3% that was set beforehand, as do its trends. It had no case like this one, so this counts as unchecked.", "Vertical affinities and the other thresholds have no check of their own."], "check_of_the_search": "120 of these molecules, of up to 25 atoms, were drawn at random and calculated again from other starts, with twice the search. Of 63 main-group ones, 59 kept their ionisation energies and adiabatic affinity within 0.05 eV (about 0.5% of an ionisation energy), and in 1 a value changed by over 0.2 eV or only one search found the ion. Of 57 with a transition metal, 54 kept their ionisation energies and adiabatic affinity within 0.05 eV (about 0.5% of an ionisation energy), and in none a value changed by over 0.2 eV or only one search found the ion.", "check_in_a_second_code": "Psi4 1.11 repeated ωB97M-V's single points for 56 small molecules drawn at random, from its own first guess and with no search for the electronic state. Of 99 adiabatic ionisation energies and affinities, 88 agree within 0.02 eV (about 0.2% of an ionisation energy, or 1% of an affinity), and 9 differ by over 0.1 eV. In 8 of those Psi4's total energies are the higher, as they would be if it stopped in a higher state. The median difference is 0.3 meV. ", "doubts": ["Some of these results are doubtful; see the notes after them."], "ionisation": {"vertical_ionisation_energy": {"eV": {"ωB97M-V": 6.57, "PBE0-D3(BJ)": 6.39, "r²SCAN-D4": 6.28, "B2GP-PLYP-D3(BJ)": 6.0}, "agreement": "They agree on its sign, and span 0.57 eV (9% of ωB97M-V's).", "of_which_eV": {"spin–orbit": 0.0}}, "adiabatic_ionisation_energy": {"eV": {"ωB97M-V": 6.37, "PBE0-D3(BJ)": 6.2, "r²SCAN-D4": 6.09, "B2GP-PLYP-D3(BJ)": 5.73}, "agreement": "They agree on its sign, and span 0.64 eV (10% of ωB97M-V's).", "of_which_eV": {"zero-point": 0.04, "spin–orbit": 0.0}}, "the_ion's_relaxation_from_the_neutral's_structure_in_ωB97M-V_eV": -0.24, "the_orbital_that_is_emptied_in_ωB97M-V": {"percent_on": {"Ni 3d": 75, "O 2p": 19}, "rms_radius_Å": 1.2, "without_that_electron_it_is_a": "triplet"}}, "attachment": {"vertical_electron_affinity": {"eV": {"ωB97M-V": 0.06, "PBE0-D3(BJ)": 0.23, "r²SCAN-D4": 0.36, "B2GP-PLYP-D3(BJ)": 0.27}, "agreement": "They agree on its sign, and span 0.30 eV (500% of ωB97M-V's).", "of_which_eV": {"spin–orbit": 0.0}}, "adiabatic_electron_affinity": {"eV": {"ωB97M-V": 0.25, "PBE0-D3(BJ)": 0.38, "r²SCAN-D4": 0.49, "B2GP-PLYP-D3(BJ)": 0.5}, "agreement": "They agree on its sign, and span 0.25 eV (100% of ωB97M-V's).", "of_which_eV": {"zero-point": 0.05, "spin–orbit": 0.0}}, "anion's_vertical_detachment_energy": {"eV": {"ωB97M-V": 0.4, "PBE0-D3(BJ)": 0.54, "r²SCAN-D4": 0.68, "B2GP-PLYP-D3(BJ)": 0.63}, "agreement": "They agree on its sign, and span 0.28 eV (70% of ωB97M-V's).", "of_which_eV": {"spin–orbit": 0.0}}, "the_ion's_relaxation_from_the_neutral's_structure_in_ωB97M-V_eV": -0.15, "the_extra_electron's_orbital_in_the_relaxed_anion_in_ωB97M-V": {"percent_on": {"Ni 4s": 55, "beyond the free atoms' filled and partly filled shells": 33}, "rms_radius_Å": 2.6, "without_that_electron_it_is_a": "doublet"}}, "breaking": {"a_threshold_is": "The least energy that an electron has to bring, for two parts at rest in their lowest forms. An ion can appear later than that, since no barrier or rate of breaking is calculated, and attachment happens only at the molecule's resonances, which aren't calculated either. A negative threshold means that the step gives out energy. To break a bond into neutrals or an ion pair, an electron usually has to excite the molecule first, which can take several eV more than the energy given. Only the breaks that are listed were calculated, and another, such as one within a ligand or the loss of H2 or HX, may need less.", "breaks": [{"parts": [{"species": "Ni", "name": "nickel atom", "spins": {"Ni": "triplet", "Ni⁺": "doublet", "Ni⁻": "doublet"}, "in_ωB97M-V_eV": {"adiabatic ionisation energy": 7.5, "adiabatic electron affinity": 1.06}}, {"species": "dmamp", "name": "1-dimethylamino-2-methyl-2-propoxyl radical", "spins": {"dmamp": "doublet", "dmamp⁺": "singlet", "dmamp⁻": "singlet"}, "in_ωB97M-V_eV": {"adiabatic ionisation energy, to dmamp⁺ (rearranged)": 4.65, "adiabatic electron affinity": 1.93}, "notes": ["dmamp⁺ has 1 stretched or broken C–H bond (3.66 Å) and 1 new O–H contact at a bonding distance (0.97 Å).", "In the search's def2-SVP, the lowest form with the neutral's bonds is a triplet 2.9 eV higher, which may not be a minimum."]}], "thresholds": [{"bond dissociation energy at 0 K": "Ni(dmamp) → Ni + dmamp", "eV": {"ωB97M-V": 3.75, "PBE0-D3(BJ)": 3.41, "r²SCAN-D4": 3.54, "B2GP-PLYP-D3(BJ)": 2.79}, "agreement": "They agree on its sign, and span 0.96 eV (26% of ωB97M-V's).", "of_which_eV": {"zero-point": -0.11, "spin–orbit": -0.01}}, {"dissociative ionisation": "e⁻ + Ni(dmamp) → Ni⁺ + dmamp + 2 e⁻", "eV": {"ωB97M-V": 11.25, "PBE0-D3(BJ)": 11.24, "r²SCAN-D4": 11.82, "B2GP-PLYP-D3(BJ)": 10.44}, "agreement": "They agree on its sign, and span 1.38 eV (12% of ωB97M-V's).", "of_which_eV": {"zero-point": -0.11, "spin–orbit": -0.04}, "dissociation_energy_of_Ni(dmamp)⁺_into_these_in_ωB97M-V_eV": 4.88}, {"dissociative ionisation": "e⁻ + Ni(dmamp) → Ni + dmamp⁺ (rearranged) + 2 e⁻", "eV": {"ωB97M-V": 8.39, "PBE0-D3(BJ)": 8.26, "r²SCAN-D4": 8.56, "B2GP-PLYP-D3(BJ)": 7.31}, "agreement": "They agree on its sign, and span 1.25 eV (15% of ωB97M-V's).", "of_which_eV": {"zero-point": 0.01, "spin–orbit": -0.01}, "dissociation_energy_of_Ni(dmamp)⁺_into_these_in_ωB97M-V_eV": 2.02}, {"dissociative attachment": "e⁻ + Ni(dmamp) → Ni⁻ + dmamp", "eV": {"ωB97M-V": 2.69, "PBE0-D3(BJ)": 2.41, "r²SCAN-D4": 2.56, "B2GP-PLYP-D3(BJ)": 1.79}, "agreement": "They agree on its sign, and span 0.90 eV (33% of ωB97M-V's).", "of_which_eV": {"zero-point": -0.11, "spin–orbit": -0.03}, "dissociation_energy_of_Ni(dmamp)⁻_into_these_in_ωB97M-V_eV": 2.94}, {"dissociative attachment": "e⁻ + Ni(dmamp) → Ni + dmamp⁻", "eV": {"ωB97M-V": 1.81, "PBE0-D3(BJ)": 1.68, "r²SCAN-D4": 1.85, "B2GP-PLYP-D3(BJ)": 0.76}, "agreement": "They agree on its sign, and span 1.09 eV (60% of ωB97M-V's).", "of_which_eV": {"zero-point": -0.16, "spin–orbit": -0.01}, "dissociation_energy_of_Ni(dmamp)⁻_into_these_in_ωB97M-V_eV": 2.06}, {"ion pair": "e⁻ + Ni(dmamp) → Ni⁻ + dmamp⁺ (rearranged) + e⁻", "eV": {"ωB97M-V": 7.33, "PBE0-D3(BJ)": 7.26, "r²SCAN-D4": 7.59, "B2GP-PLYP-D3(BJ)": 6.31}, "agreement": "They agree on its sign, and span 1.28 eV (17% of ωB97M-V's).", "of_which_eV": {"zero-point": 0.01, "spin–orbit": -0.03}}]}], "notes": ["In ωB97M-V the lowest dissociative ionisation here is e⁻ + Ni(dmamp) → Ni + dmamp⁺ (rearranged) + 2 e⁻, at 8.39 eV. It's the lowest in the other methods too.", "Of the thresholds given, the lowest whose ion keeps its own bonds is e⁻ + Ni(dmamp) → Ni⁺ + dmamp + 2 e⁻, at 11.25 eV.", "In ωB97M-V the lowest dissociative attachment here is e⁻ + Ni(dmamp) → Ni + dmamp⁻, at 1.81 eV. It's the lowest in the other methods too."]}, "structures": [{"species": "Ni(dmamp)", "spin": "doublet", "⟨S²⟩_in_ωB97M-V": 0.79, "in_ωB97X-D3(BJ)": {"parts": [{"part": "Ni", "count": 1, "Hirshfeld_charge_e": 0.16, "Hirshfeld_spin": 0.92}, {"part": "dmamp", "count": 1, "distances_Å": {"Ni–O": 1.856, "Ni–N": 2.017}, "Hirshfeld_charge_e": -0.16, "Hirshfeld_spin": 0.08}], "angles_degrees": {"N–Ni–O": [96]}, "zero_point_energy_eV": 5.476, "atoms_Å": "Ni 0.000 0.000 0.000; O 0.250 1.389 -1.205; C 1.202 0.926 -2.115; C 1.944 2.125 -2.728; C 0.519 0.136 -3.249; C 2.276 0.080 -1.365; N 1.716 -0.961 -0.447; C 2.603 -1.145 0.713; C 1.549 -2.255 -1.128; H 2.411 2.724 -1.930; H 2.722 1.816 -3.447; H 1.218 2.766 -3.250; H 1.238 -0.335 -3.941; H -0.119 0.824 -3.823; H -0.145 -0.637 -2.833; H 2.827 0.786 -0.729; H 2.998 -0.391 -2.059; H 2.698 -0.199 1.262; H 2.177 -1.904 1.386; H 3.609 -1.481 0.397; H 2.528 -2.656 -1.452; H 1.083 -2.976 -0.441; H 0.907 -2.142 -2.007"}}, {"species": "Ni(dmamp)⁺", "spin": "triplet", "⟨S²⟩_in_ωB97M-V": 2.01, "spins_relaxed": ["singlet", "triplet", "quintet"], "electronic_energies_of_other_low_spins_over_this_one_eV": {"singlet": {"ωB97M-V": 0.33, "PBE0-D3(BJ)": 0.32, "r²SCAN-D4": 0.3, "B2GP-PLYP-D3(BJ)": 0.34, "note": "This is a mixture of spins (⟨S²⟩ is 0.72 in ωB97M-V), so the pure singlet's gap may differ much."}}, "starts_relaxed": {"by the learned potential": 32, "by DFT": 5}, "in_ωB97X-D3(BJ)": {"parts": [{"part": "Ni", "count": 1, "Hirshfeld_charge_e": 0.6, "Hirshfeld_spin": 1.49}, {"part": "dmamp", "count": 1, "distances_Å": {"Ni–O": 1.734, "Ni–N": 1.97}, "Hirshfeld_charge_e": 0.39, "Hirshfeld_spin": 0.51}], "angles_degrees": {"N–Ni–O": [96]}, "zero_point_energy_eV": 5.513, "atoms_Å": "Ni 0.000 0.000 0.000; O 0.085 1.132 -1.311; C 1.142 0.808 -2.231; C 1.782 2.116 -2.695; C 0.508 0.074 -3.415; C 2.209 -0.018 -1.465; N 1.633 -0.995 -0.476; C 2.565 -1.175 0.665; C 1.356 -2.318 -1.089; H 2.152 2.696 -1.836; H 2.626 1.913 -3.374; H 1.042 2.724 -3.233; H 1.281 -0.272 -4.117; H -0.165 0.759 -3.951; H -0.094 -0.789 -3.095; H 2.814 0.687 -0.880; H 2.883 -0.549 -2.157; H 2.735 -0.214 1.169; H 2.138 -1.893 1.380; H 3.533 -1.566 0.310; H 2.298 -2.769 -1.443; H 0.906 -2.985 -0.339; H 0.673 -2.213 -1.937"}}, {"species": "Ni(dmamp)⁻", "spin": "triplet", "⟨S²⟩_in_ωB97M-V": 2.03, "spins_relaxed": ["singlet", "triplet"], "electronic_energies_of_other_low_spins_over_this_one_eV": {"singlet": {"ωB97M-V": 0.14, "PBE0-D3(BJ)": 0.18, "r²SCAN-D4": 0.3, "B2GP-PLYP-D3(BJ)": -0.69, "note": "This is a mixture of spins (⟨S²⟩ is 1.01 in ωB97M-V), so the pure singlet's gap may differ much. It's probably about twice as large."}}, "starts_relaxed": {"by the learned potential": 28, "by DFT": 5}, "in_ωB97X-D3(BJ)": {"parts": [{"part": "Ni", "count": 1, "Hirshfeld_charge_e": -0.43, "Hirshfeld_spin": 1.78}, {"part": "dmamp", "count": 1, "distances_Å": {"Ni–O": 1.948, "Ni–N": 2.157}, "Hirshfeld_charge_e": -0.57, "Hirshfeld_spin": 0.22}], "angles_degrees": {"N–Ni–O": [86]}, "zero_point_energy_eV": 5.429, "atoms_Å": "Ni 0.000 0.000 0.000; O 0.446 1.442 -1.232; C 1.356 1.004 -2.167; C 2.086 2.205 -2.806; C 0.649 0.218 -3.297; C 2.446 0.149 -1.459; N 1.889 -0.880 -0.558; C 2.707 -1.037 0.643; C 1.736 -2.177 -1.212; H 2.583 2.798 -2.021; H 2.839 1.900 -3.558; H 1.342 2.854 -3.296; H 1.352 -0.252 -4.011; H -0.004 0.911 -3.851; H -0.004 -0.552 -2.859; H 3.011 0.853 -0.830; H 3.161 -0.312 -2.173; H 2.757 -0.081 1.182; H 2.237 -1.775 1.310; H 3.738 -1.375 0.395; H 2.724 -2.609 -1.486; H 1.215 -2.868 -0.532; H 1.132 -2.079 -2.120"}}], "notes_on_the_results": {"doubts": ["The double hybrid lies 0.96 eV outside the other functionals' range for e⁻ + Ni(dmamp) → Ni + dmamp⁺ (rearranged) + 2 e⁻ (and over 0.6 eV for 5 more thresholds). Either side may be wrong, as where one determinant describes a species badly.", "In the reference determinant of B2GP-PLYP-D3(BJ), Ni(dmamp) is a mixture of spins (⟨S²⟩ is 1.64, against 0.75 for a pure doublet), which makes B2GP-PLYP-D3(BJ) less sure.", "In B2GP-PLYP-D3(BJ), Ni(dmamp) slid away from the electronic state that it started in.", "The methods disagree on the spin of Ni(dmamp)⁻: the singlet is lower in B2GP-PLYP-D3(BJ), by up to 0.69 eV. The relaxed Ni(dmamp)⁻ is taken as the triplet in every method.", "In B2GP-PLYP-D3(BJ), Ni(dmamp)⁻ slid away from the electronic state that it started in.", "In r²SCAN-D4, Ni slid away from the electronic state that it started in.", "In B2GP-PLYP-D3(BJ), Ni(dmamp)⁺ at the neutral's structure slid away from the electronic state that it started in.", "In B2GP-PLYP-D3(BJ), Ni(dmamp)⁻ at the neutral's structure slid away from the electronic state that it started in.", "In the reference determinant of B2GP-PLYP-D3(BJ), Ni(dmamp) at the anion's structure is a mixture of spins (⟨S²⟩ is 1.69, against 0.75 for a pure doublet), which makes B2GP-PLYP-D3(BJ) less sure.", "In B2GP-PLYP-D3(BJ), Ni(dmamp) at the anion's structure slid away from the electronic state that it started in."]}, "run_times": ["ωB97X-D3(BJ) relaxations of a neutral species, with its vibrations, and its single points in four functionals and with spin–orbit coupling, and its ions at that structure, its Hartree–Fock orbitals and its dipole in small fields, in PySCF, 2 runs (22 to 23 atoms): 1,934 to 4,909 s each on 8 vCPUs (AMD EPYC).", "search over the ions' shapes, conformers and spins, with the learned potential OrbMol-v2, 2 runs (22 to 23 atoms): 130 to 493 s each on 4 vCPUs (AMD EPYC).", "ωB97X-D3(BJ) relaxations of a cation, with its vibrations, and its single points in four functionals and with spin–orbit coupling, in PySCF, 2 runs (22 to 23 atoms): 865 to 3,601 s each on 8 vCPUs (AMD EPYC, Intel Xeon).", "ωB97X-D3(BJ) relaxations of an anion, with its vibrations, and its single points in four functionals and with spin–orbit coupling, in PySCF, 2 runs (22 to 23 atoms): 1,267 to 5,559 s each on 8 vCPUs (AMD EPYC).", "ωB97X-D3(BJ) relaxations of a neutral species, with its vibrations, and its single points in four functionals and with spin–orbit coupling, and its ions at that structure, its Hartree–Fock orbitals and its dipole in small fields, in PySCF (1 atoms): 98 s on 4 vCPUs (AMD EPYC).", "ωB97X-D3(BJ) relaxations of a cation, with its vibrations, and its single points in four functionals and with spin–orbit coupling, in PySCF (1 atoms): 45 s on 4 vCPUs (AMD EPYC).", "ωB97X-D3(BJ) relaxations of an anion, with its vibrations, and its single points in four functionals and with spin–orbit coupling, in PySCF (1 atoms): 99 s on 4 vCPUs (AMD EPYC)."]}